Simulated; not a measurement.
{"formula": "Pr2SiO4Te", "space_group": "Pbcm", "property": "large polarons", "method": {"name": "r²SCAN, by Fröhlich's model and Feynman's solution of it, from the band masses, the Born charges and the vibrations at Γ", "program": "our DFT code", "known_error": "In our tests on six simple semiconductors and halides, the electrons' coupling lay within 20% of the value that follows from measurements in five (listed by Devreese, arXiv:cond-mat/0004497) and was half of it in CuCl (whose measured phonon we took from memory), and holes, edges of d or f bands and compounds of Pb, Bi or Po weren't tested; none of those tests used our PAW files with 4f in the core."}, "notes": ["Spin–orbit coupling is left out. Where an edge is made of the levels of Te, other than s levels, it can change that carrier's mass severalfold, and the other values change with the mass.", "With 4f held in the core, the band edges are those of the other electrons, and the real crystal may have a 4f level between them.", "Masses are in electron masses, at the polar phonons' energy from each band edge, and α is the Fröhlich coupling. The model leaves out short-range forces, which can trap a carrier whatever its α.", "The remaining notes are on the crystal's structure and ground state.", "Pr is calculated as trivalent, with its 4f electrons held in the core, so their moment and levels are left out. Its PAW file is pslibrary's, regenerated with an added f projector that was set by agreement with VASP.", "Pr's filled 4f level can really lie above the anions' bands, and narrow the gap greatly.", "The gap in r²SCAN is usually too narrow, unless a real 4f level lies inside it.", "The ground state's values with spin–orbit coupling are our DFT code's without it, plus the changes that VASP finds in r²SCAN, since our DFT code can't add it with our PAW files that hold 4f electrons in the core."], "caution": "Some of these results are doubtful; see the notes after them.", "values": {"electron_frohlich_coupling": 2.56, "electron_polaron_binding_meV": 95, "electron_polaron_mass_m_e": 1.6, "hole_frohlich_coupling": 3.46, "hole_polaron_binding_meV": 132, "hole_polaron_mass_m_e": null, "mean_longitudinal_polar_phonon_meV": 35}, "structure": {"cell": {"a": 6.373, "b": 7.293, "c": 11.302}, "sites": [["Pr", "4c", 0.1115, 0.25, 0], ["Pr", "4d", 0.3877, 0.5405, 0.25], ["Si", "4c", 0.6127, 0.25, 0], ["O", "8e", 0.234, 0.5794, 0.0356], ["O", "8e", 0.453, 0.2289, 0.614], ["Te", "4d", 0.0976, 0.9259, 0.25]], "relaxed_in": "r²SCAN", "starting_structure": "a measured one from the Crystallography Open Database"}, "ground_state": {"method": "r²SCAN", "program": "our DFT code", "energy_above_hull_meV_per_atom": 0, "magnetic_order_without_4f_moments": "none"}, "notes_on_the_results": {"notes": ["ε∞ is 5.60 and ε₀ is 20.4, and 1/ε∞ − 1/ε₀, as a mean over directions, is 0.128. The longitudinal polar modes that screen most lie between 9 and 113 meV. One mean stands for them only roughly.", "Electrons, at Γ: the conductivity mass is 0.78, and α uses ⟨√m⟩² = 0.93. Summed over the polar modes, α is 2.56, and with a mean phonon of 36 meV the length √(ħ/2mω) is 10.7 Å. The polaron is bound by 94.9 meV, and its mass is 1.6. With the band's anisotropy, the coupling is taken to add to the polaron's mass as α = 3.25 would in a round band. By direction and band, the masses run from about 0.51 to 4.7 or more, so one mass stands for them only roughly.", "Holes, at Γ: the conductivity mass is 0.94, and α uses ⟨√m⟩² = 1.7. Summed over the polar modes, α is 3.46, and with a mean phonon of 36 meV the length √(ħ/2mω) is 7.8 Å. The polaron is bound by 132 meV, and its mass is 7.0. With the band's anisotropy, the coupling is taken to add to the polaron's mass as α = 6.12 would in a round band. By direction and band, the masses run from about 0.32 to 16 or more, so one mass stands for them only roughly. The polaron's mass counts as no value, since at so strong a coupling it rises steeply with any error in α, and the carrier may trap itself."]}, "run_times": {"this_property": ["Our DFT code, r²SCAN DFPT Γ-point phonons, permittivity and Born charges with their ground state (32 atoms, 36 k-points, 192-point k-mesh for the field's response in a reduced basis): 26 min on 16 vCPUs (Intel Xeon).", "Our DFT code, r²SCAN single point with band energies (32 atoms, 18 k-points, bands at 56 k-points): 28 s on 16 vCPUs (Intel Xeon).", "Together these used 7.2 vCPU-hours."]}}